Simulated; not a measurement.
{"property": "charge levels of a point defect", "host": "bixbyite In₂O₃", "formula": "In2O3", "space_group": "Ia-3", "defect": "Sn on a site of In", "symbol": "Sn_In", "method": "The defects' values and the gaps are calculated by DFT, and not measured. The main ones are the hybrid HSE06's, with PBE0's and r²SCAN's beside them where those were obtained. The program is the DFT code, a plane-wave PAW code, at 420 eV, with one mean-value k-point in each supercell. In every functional the cell is held at r²SCAN's lattice, and the host's sites and the distances between them are r²SCAN's. At each charge r²SCAN relaxed many starts in the small cell (sites, bonds made or broken, spins and random moves), and the best of those in the main cell. HSE06 then relaxed the best few at the charges that might be stable, with further starts where a carrier might settle on one atom. PBE0, whose gap is wider, relaxed HSE06's lowest states again. Charged cells have Kumagai and Oba's correction (Phys. Rev. B 89, 195205), by our own code, with the static permittivity. Band edges are the perfect crystal's in the same functional, a hybrid's from a coarse mesh plus r²SCAN's change to a fine one, and they aren't shifted to the measured gap. As a check of the size, r²SCAN's lowest structures were relaxed again in the large cell. There is no spin–orbit coupling, dispersion term or vibrational energy. Each run's spin is collinear and fixed. Open shells with no net spin were tried only on dangling bonds in a covalent crystal, or where some moments had turned over by themselves. Holes on separate anions were mostly tried only with parallel spins, so their net spin is undecided.", "known_error": "Against 60 measured levels of pairs, most of them in Si and none a deep one in an oxide, this method's HSE06 missed by 0.09 eV on average and by at most 0.42, so close levels or spins may be in the wrong order, and 14 of the 60 came out metastable or at or beyond a band's edge. Against 18 measured binding energies HSE06 missed by 0.21 eV on average and by at most 0.74, nearly always binding too strongly. Other functionals' values weren't checked against measurements. Levels in wide-gap oxides and nitrides are probably less sure, since they move with the share of exact exchange. The large cell moved about 95% of r²SCAN's levels and bindings by 0.09 eV or less, though it tends to move a layered host's further. Searching 61 defects again, with three times the random moves, found a lower state in HSE06 for 5 of them, by 0.2 to 0.5 eV, and at 7 of 183 stable charges.", "definitions": "Each charge has the lowest sites, shape and spin that were found for it, so a level may join states on unlike sites. Levels are thermodynamic. Stable charges, structures and unlabelled values are HSE06's. A level at or just beyond an edge is of a localised state, and may lie inside the real gap, above all where HSE06's is too narrow. Another functional's values are for the same charges, from its own valence band, and may lie outside its own gap. They're left out where no such state was obtained in it, or its lowest isn't counted. A state isn't counted if a carrier has over 30% of its weight spread on the far half of the atoms, so shallow, hydrogen-like levels are missing, and such a donor or acceptor shows as charged across the gap. Nor is one in which the host breaks down at an extreme charge, by joining its anions with more holes than the parts bring or by further atoms leaving their sites, though most that have a milder charge's shape do count, as do most pairs with v_O at +2. Such states weren't searched in full. A state's energy is its cell's less the perfect cell's, with its electrons exchanged at the valence band's top and no reservoir for its atoms. Its nearest atoms are in Å from its middle. An atom's moment is the spin in its share of the cell, which can be a neighbour's dangling bond's. A small v is a vacancy.", "band_gap_eV": {"HSE06": 2.6, "PBE0": 3.3, "r2SCAN": 1.66}, "stable_charges_in_HSE06": [1], "charge_transition_levels": [], "states": [{"method": "HSE06", "charge": 1, "stable_for_fermi_levels_eV": [0.0, 2.6], "net_spin_μB": 0, "structure": "One Sn lies on a 6-fold site of In, with 6 O at 2.09 Å.", "energy_eV": {"HSE06": -429.379}, "of_which_Kumagai_Oba_correction_eV": 0.155, "nearest_atoms": ["Sn 0.00 0.00 0.00", "O -0.89 -1.36 -1.30", "O -1.36 1.30 -0.89", "O 0.89 1.36 1.30", "O 1.30 0.89 -1.36", "O 1.36 -1.30 0.89", "O -1.30 -0.89 1.36"], "next_state_found": {"method": "HSE06", "higher_by_eV": {"HSE06": 0.07}, "net_spin_μB": 0, "structure": "One Sn lies on a 6-fold site of In, with 6 O at 2.06 to 2.13 Å."}}], "search": {"charges_tried": [-1, 0, 1], "r2SCAN_relaxations_in_the_small_cell": 113, "r2SCAN_relaxations_in_the_main_cell": 4, "HSE06_relaxations": 2}, "host_crystal": {"lattice": "relaxed in r²SCAN", "primitive_cell_Å": ["5.0785 5.0785 5.0785", "5.0785 -5.0785 -5.0785", "-5.0785 5.0785 -5.0785"], "atoms_Å": ["In 0.0000 0.0000 0.0000", "In 0.0000 5.0785 0.0000", "In 0.0000 0.0000 -5.0785", "In 5.0785 0.0000 0.0000", "In -2.1945 5.0785 -2.5393", "In 7.2731 0.0000 -2.5393", "In 2.1945 0.0000 -2.5393", "In 2.8840 5.0785 -2.5393", "In 2.5393 2.8840 0.0000", "In 2.5393 2.1945 -5.0785", "In 7.6178 2.1945 0.0000", "In -2.5393 2.8840 -5.0785", "In 0.0000 2.5393 -7.2731", "In 5.0785 2.5393 2.1945", "In 5.0785 2.5393 -2.8840", "In 0.0000 2.5393 -2.1945", "O 0.9685 1.4232 -3.7361", "O 4.1100 3.6553 -1.3424", "O -0.9685 3.6553 -3.7361", "O 6.0471 1.4232 -1.3424", "O 0.9685 8.7339 -1.3424", "O 4.1100 -3.6553 -3.7361", "O -0.9685 6.5017 -1.3424", "O 6.0471 -1.4232 -3.7361", "O 1.3424 6.0471 -3.6553", "O 3.7361 -0.9685 -1.4232", "O 1.3424 4.1100 -1.4232", "O 3.7361 0.9685 -3.6553", "O 3.7361 6.0471 3.6553", "O 1.3424 -0.9685 -8.7339", "O 3.7361 4.1100 1.4232", "O 1.3424 0.9685 -6.5017", "O 1.4232 6.4210 0.9685", "O 3.6553 -1.3424 -6.0471", "O 3.6553 6.4210 -0.9685", "O 1.4232 -1.3424 -4.1100", "O 3.6553 3.7361 -4.1100", "O 1.4232 1.3424 -0.9685", "O 1.4232 3.7361 -6.0471", "O 3.6553 1.3424 0.9685"], "static_permittivity_in_r2SCAN_xx_yy_zz": [10.5, 10.5, 10.5], "supercells": {"small": {"atoms": 80, "nearest_image_Å": 10.2}, "main": {"atoms": 160, "nearest_image_Å": 14.4, "matrix": [[-1, 1, 0], [-1, -1, -2], [-1, -2, -1]], "k_point": [-0.02, 0.52, -0.25]}, "large": {"atoms": 320, "nearest_image_Å": 17.6}}}, "notes_on_the_results": {"notes_with_values_in_HSE06_unless_they_name_another_method": ["In HSE06 the host traps a hole by itself, 0.11 eV from the band's edge, so a further one that a defect holds no more than 0.05 eV deeper isn't counted."]}, "run_times": ["search of many r²SCAN relaxations, four at a time, in the small cell, 3 runs (80 atoms): 448 to 1,190 s each on 16 vCPUs (AMD EPYC).", "r²SCAN relaxation, in the main cell, 5 runs: 64 to 108 s each on 8 vCPUs (AMD EPYC).", "HSE06 band edges, in the primitive cell (40 atoms): 15 s on 32 vCPUs (AMD EPYC).", "r²SCAN band edges, in the primitive cell, 2 runs (40 atoms): 7 to 12 s each on 32 vCPUs (AMD EPYC).", "HSE06 relaxation, in the main cell, 3 runs: 6 to 7 s each on one H100.", "r²SCAN relaxation, in the large cell: 54 s on 32 vCPUs (AMD EPYC).", "r²SCAN relaxation, in the large cell: 6 s on one H100.", "PBE0 relaxation, in the main cell, 2 runs: 6 to 7 s each on one H100.", "PBE0 band edges, in the primitive cell (40 atoms): 12 s on 32 vCPUs (AMD EPYC)."]}